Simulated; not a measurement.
{"formula": "YPt2Si2", "space_group": "P4/nmm", "property": "orbital make-up of the electronic states", "method": {"name": "r²SCAN, with Löwdin's projections of the states", "program": "our DFT code", "known_error": "In our tests on 61 crystals, our DFT code and VASP agreed within 0.05 eV on a centre and 1 point on a share nine times in ten, but another choice of orbitals often changes a share by 10 to 60% of itself, and typically moves a centre by 0.1 eV, or by 0.3 for an early metal's d and 0.7 for a metal's p."}, "notes": ["Our DFT code projects the states on free atoms' orbitals, made orthogonal by Löwdin's method, and our own script averages over energy, so counts and shares are approximate.", "A shell's centre is the mean energy of the middle 80% of its filled states, over all its element's atoms, and its marks are the means around their 10% and 90% points. Its count includes its share of the bonds, so a formally empty shell has one too.", "Energies are from the Fermi level, and states are counted down to −12 eV, or −17 for Y 4d and Si 3p. A shell may have gaps between its marks, so its centre is a mean and needn't be a level. Weight in a distant band can pull a mark far out, and the centre too.", "Densities of states are of both spins, and are converged to about 5%, except beside narrow peaks and in dips. Those at the Fermi level are averaged over about 0.1 eV, so beside a steep edge they take in its tail.", "The rest of the states lies in shells that aren't named, such as most elements' outer s, or in no orbital, as between the atoms. Most metals' empty p shells aren't projected on, so their neighbours' counts and shares take in part of that weight.", "The d shell of Y is wide enough to take in part of the neighbours' states, so its weight in the filled states and at the Fermi level can be too high.", "These states are calculated without spin–orbit coupling, which would split Pt 5d."], "structure": {"origin_choice": 2, "cell": {"a": 4.171, "c": 9.857}, "sites": [["Y", "2c", 0.25, 0.25, 0.253], ["Pt", "2a", 0.75, 0.25, 0], ["Pt", "2c", 0.25, 0.25, 0.6243], ["Si", "2b", 0.75, 0.25, 0.5], ["Si", "2c", 0.25, 0.25, 0.8663]], "relaxed_in": "r²SCAN", "starting_structure": "a calculated one from the Materials Project"}, "values": {"filled_shells": {"Y 4d": {"electrons_per_atom": 2.2, "centre_eV": -2.94, "lower_mark_eV": -8.3, "upper_mark_eV": -0.4}, "Pt 5d": {"electrons_per_atom": 8.9, "centre_eV": -4.62, "lower_mark_eV": -6.8, "upper_mark_eV": -2.3}, "Si 3p": {"electrons_per_atom": 2.9, "centre_eV": -4.4, "lower_mark_eV": -7.6, "upper_mark_eV": -0.9}}, "states_at_the_fermi_level_per_eV_per_atom": 0.44, "mean_states_per_eV_per_atom_in_ranges_from_the_fermi_level": {"−1.5 to 0 eV": 0.44, "−0.3 to 0 eV": 0.47, "0 to 0.3 eV": 0.41, "0 to 1.5 eV": 0.31}, "shares_at_the_fermi_level_percent": {"Pt 5d": 30, "Y 4d": 29, "Si 3p": 29, "the rest": 12}, "states_at_the_fermi_level_per_eV_per_atom_of_its_element": {"Y 4d": 0.64, "Pt 5d": 0.33, "Si 3p": 0.32}}, "ground_state": {"method": "r²SCAN", "program": "our DFT code", "energy_above_hull_meV_per_atom": 0, "magnetic_order": "none"}, "notes_on_the_results": {"notes": ["Within 1.5 eV of the Fermi level the density of states, per eV and atom and averaged over about 0.1 eV, is highest (0.54) at −0.30 eV. Within 1.5 eV of the Fermi level it is lowest (0.24) at +1.40 eV."]}, "run_times": {"this_property": ["Our DFT code, r²SCAN single point with density of states (10 atoms, 324 k-points, 1,792-point k-mesh for the density of states): 11 s on 16 vCPUs (AMD EPYC)."]}}